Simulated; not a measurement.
{"formula": "ThNiIn", "space_group": "P-62m", "property": "surface energy and work function", "of": {"face": "(1 0 -1 0)", "terminations": ["In, with Ni at 0.58 Å beneath it as cut", "ThNiIn, with In at 1.54 Å beneath it as cut"]}, "method": {"name": "r²SCAN on a slab", "program": "dft", "known_error": "In our r²SCAN tests, work functions were 0.2 eV too low on average and up to 0.7 (37 faces of 16 crystals), and five elements' mean surface energies within 21% of measurement; compounds' are untested."}, "notes": ["The slab has no spin, so any moment that Ni would take up at the face is left out.", "The surface stress is rough: in our test on one face of a metal, it went from 0.8 to 1.9 N/m with the mesh and the thickness.", "The cut breaks 13.2 Th–In (3.38 Å), 9.9 Ni–In (2.73 to 2.83 Å), 9.9 Th–Ni (3.02 to 3.06 Å), 6.6 In–In (3.07 Å) and 6.6 Th–Th (3.81 Å) bonds per nm², for the two new faces together.", "The slab's two sides differ, so its energy and stress are their means, and any pair of numbers is in the order of the terminations.", "The slab is bare and stoichiometric. A learned potential (PET-OMat) chose its cut and starting positions, from which r²SCAN relaxed it, with its middle held. A reconstruction may have been missed, and no other thickness was tried.", "The values leave out spin–orbit coupling."], "structure": {"cell": {"a": 7.325, "c": 4.15}, "sites": [["Th", "3f", 0.4182, 0, 0], ["Ni", "1a", 0, 0, 0], ["Ni", "2d", "1/3", "2/3", 0.5], ["In", "3g", 0.7577, 0, 0.5]], "relaxed_in": "r²SCAN", "starting_structure": "a calculated one from the Materials Project", "slab": {"atoms": 18, "thickness_A": 12.7, "surface_cell": {"a": 4.15, "b": 7.33, "gamma": 90.0}}}, "values": {"mean_surface_energy_J_per_m2": 1.39, "work_function_eV": [4.22, 3.7], "mean_tensile_surface_stress_averaged_over_directions_N_per_m": 1.6, "outer_atoms_move_out_from_slab_middle_A": [{"In": 0.17}, {"Th": -0.19, "Ni": -0.4, "In": 0.23}]}, "ground_state": {"method": "r²SCAN", "program": "dft", "energy_above_hull_meV_per_atom": 0, "magnetic_order": "none"}, "notes_on_the_results": {"notes": ["Another cut of this face gives 1.39 J/m²."]}, "run_times": {"this_property": ["The learned potential PET-OMat, first guess at the structure, which DFT may not use (9 atoms): 8 s on 4 vCPUs (Intel Xeon).", "The learned potential PET-OMat, screening and relaxations of candidate slabs, 3 runs (at most 112 atoms): from 28 s (1 face) to 3.3 min (11 faces) on 16 vCPUs (AMD EPYC), summing to 4.4 min.", "r²SCAN relaxation in a fixed cell, 4 runs (cell with vacuum): from 40 s (18 atoms, 45 k-points, 6 steps) to 86 s (36 atoms, 25 k-points, 5 steps) on 16 vCPUs (AMD EPYC), summing to 4.1 min.", "r²SCAN single point, 5 runs: from 29 s (27 atoms, 64 k-points, cell with vacuum) to 92 s (36 atoms, 56 k-points, cell with vacuum) on 16 vCPUs (AMD EPYC), summing to 5.4 min.", "r²SCAN single point, 3 runs (9 atoms): from 41 s (1,024 k-points) to 2.7 min (1,176 k-points) on 4 vCPUs (AMD EPYC), summing to 5.6 min.", "Together these used 4.1 vCPU-hours.", "These runs were for 4 cuts of its faces together."]}}